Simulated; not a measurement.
{"formula": "Y3Zn", "space_group": "Immm", "property": "optical response and colour of a metal", "method": {"name": "r²SCAN", "program": "dft", "known_error": "In our tests on 21 metals, its reflectance near 633 nm missed the measured one by 4 percentage points in the median, but by 19 to 28 in copper, TiN and AuAl₂, and in an earlier test by 38 in VN."}, "notes": ["The spectrum is that of independent particles, without local fields or spin–orbit coupling. The free electrons' damping isn't calculated, but taken as 0.1 eV. The transitions between bands are smeared by 0.1 eV, and their lifetimes, which would smooth peaks and dips, are left out.", "A reflectance is a flat surface's at normal incidence, and the colour is that of its mirror reflection in daylight. They and ε are means over polarisations. The film is free-standing and has that mean ε, and the sunlight is AM1.5G. The sphere is far smaller than the wavelength, and a value for a range is a mean over photon energy.", "The lowest plasmon is taken as the first energy at which ε₁ rises through zero with an ε₂ under 2, or under 5 if that zero is sharp. The strongest peak of energy loss can lie far higher. Over 8 eV ε₁ often grazes zero, so the plasmon can be many eV wide, and another zero could have counted. Its energy hasn't been tested against measurement."], "values": {"unscreened_plasma_energy_of_free_electrons_eV": 2.89, "least_unscreened_plasma_energy_over_polarisations_eV": 2.5, "polarisation_of_plasmon_and_onset": "along a", "lowest_plasmon_eV": 12.16, "interband_onset_eV": null, "reflectance_percent": {"450 nm": 53, "550 nm": 50, "633 nm": 50, "650 nm": 50}, "permittivity_at_633_nm": {"ε1": 1.7, "ε2": 16}, "interband_ε2": {"0.5 eV": 59, "0.75 eV": 47, "1 eV": 32, "1.25 eV": 19, "1.5 eV": 16, "2 eV": 16, "3 eV": 11, "5 eV": 5.3}, "colour_CIELAB": {"L*": 76, "a*": 1, "b*": -3, "C*": 3}, "sunlight_absorbed_by_an_opaque_piece_percent": 44, "daylight_through_a_10_nm_film_percent": 27, "width_of_hyperbolic_range_eV": 0.0, "absorption_of_a_small_sphere_in_water_um2_per_um3": {"400 to 700 nm": 19, "700 to 1350 nm": 7.4}, "mean_interband_ε2_from_800_to_2500_nm": 33}, "structure": {"cell": {"a": 3.703, "b": 5.252, "c": 11.425}, "sites": [["Y", "2a", 0, 0, 0], ["Y", "4j", 0.5, 0, 0.2911], ["Zn", "2c", 0.5, 0.5, 0]], "relaxed_in": "r²SCAN", "starting_structure": "a calculated one from the Alexandria database"}, "ground_state": {"method": "r²SCAN", "program": "dft", "energy_above_hull_meV_per_atom": 47, "magnetic_order": "none"}, "notes_on_the_results": {"notes": ["The free electrons' plasma energy is 2.89 eV (3.4 along a, 2.5 along b and 2.8 along c). The plasmon is given for light polarised along a, where the crystal conducts best. That polarisation's ε₁ first rises through zero at 1.60 eV, but with an ε₂ of 16 that is too damped to count as a plasmon. The lowest zero that is sharp, or has little loss, is the plasmon at 12.16 eV.", "Up to 8 eV, the mean ε₂ of the transitions between bands has a local peak of 4.2 at 6.9 eV. For light polarised along a, the ε₂ of the transitions between bands is already over 1 at 0.3 eV, the lowest energy that is looked at, so no onset is given. A clear window, in which it stays under 1 just above the plasmon, is looked for only where the plasmon lies under 5 eV.", "At 633 nm, by axis, ε is 0.17 + 16i along a, 7.1 + 22i along b and −2.3 + 11i along c. Depending on the polarisation, it reflects 50% along a, 51% along b and 48% along c, a contrast of 3 points.", "The absorption of a small sphere of it in water has no strong, clear peak between 0.5 and 5 eV, but rises to 91 μm² per μm³ by 5 eV. The sphere's plasmon needs ε₁ near −3.5 and a small ε₂.", "From 1.44 eV to 2.57 eV, ε₁ is negative for one polarisation and positive for another, and that is the widest of several such stretches. But to count as hyperbolic it has to be larger in size than ε₂ in both, and no such range is 0.05 eV wide. Within that stretch it comes nearest at 1.64 eV, where ε is 0.77 + 16i along a, 6.4 + 15i along b and −5.4 + 14i along c."]}, "run_times": {"this_property": ["r²SCAN single point with independent-particle optics (4 atoms, 540 k-points, 270-point k-mesh for the optics, 70 bands, k·p interpolation between the k-points): 38 s on 4 vCPUs (Intel Xeon)."]}}